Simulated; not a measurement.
{"formula": "PdRuTe4", "space_group": "P2_1/c", "property": "orbital make-up of the electronic states", "method": {"name": "r²SCAN, with Löwdin's projections of the states", "program": "our DFT code", "known_error": "In our tests on 61 crystals, our DFT code and VASP agreed within 0.05 eV on a centre and 1 point on a share nine times in ten, but another choice of orbitals often changes a share by 10 to 60% of itself, and typically moves a centre by 0.1 eV, or by 0.3 for an early metal's d and 0.7 for a metal's p."}, "notes": ["Our DFT code projects the states on free atoms' orbitals, made orthogonal by Löwdin's method, and our own script averages over energy, so counts and shares are approximate.", "A shell's centre is the mean energy of the middle 80% of its filled states, over all its element's atoms, and its marks are the means around their 10% and 90% points. Its count includes its share of the bonds, so a formally empty shell has one too.", "Energies are from the Fermi level, and states are counted down to −12 eV, or −17 for Te 5s and Te 5p. A shell may have gaps between its marks, so its centre is a mean and needn't be a level. Weight in a distant band can pull a mark far out, and the centre too.", "Densities of states are of both spins, and are converged to about 5%, except beside narrow peaks and in dips. Those at the Fermi level are averaged over about 0.1 eV, so beside a steep edge they take in its tail.", "The rest of the states lies in shells that aren't named, such as most elements' outer s, or in no orbital, as between the atoms. Most metals' empty p shells aren't projected on, so their neighbours' counts and shares take in part of that weight.", "These states are calculated without spin–orbit coupling, which would split Te 5p."], "structure": {"cell": {"a": 6.566, "b": 6.585, "c": 6.545, "beta": 90.88}, "sites": [["Pd", "2a", 0, 0, 0], ["Ru", "2d", 0.5, 0, 0.5], ["Te", "4e", 0.1353, 0.1236, 0.3807], ["Te", "4e", 0.3833, 0.6322, 0.3659]], "relaxed_in": "r²SCAN", "starting_structure": "a calculated one from the Alexandria database"}, "values": {"filled_shells": {"Pd 4d": {"electrons_per_atom": 9.2, "centre_eV": -3.51, "lower_mark_eV": -5.2, "upper_mark_eV": -2.0}, "Ru 4d": {"electrons_per_atom": 7.5, "centre_eV": -2.56, "lower_mark_eV": -5.1, "upper_mark_eV": -1.1}, "Te 5s": {"electrons_per_atom": 1.8, "centre_eV": -12.13, "lower_mark_eV": -13.5, "upper_mark_eV": -7.7}, "Te 5p": {"electrons_per_atom": 4.0, "centre_eV": -4.0, "lower_mark_eV": -6.4, "upper_mark_eV": -1.3}}, "states_at_the_fermi_level_per_eV_per_atom": 0.72, "mean_states_per_eV_per_atom_in_ranges_from_the_fermi_level": {"−1.5 to 0 eV": 0.45, "−0.3 to 0 eV": 0.63, "0 to 0.3 eV": 0.67, "0 to 1.5 eV": 0.54}, "shares_at_the_fermi_level_percent": {"Te 5p": 49, "Ru 4d": 23, "Pd 4d": 19, "Te 5s": 6, "the rest": 3}, "states_at_the_fermi_level_per_eV_per_atom_of_its_element": {"Pd 4d": 0.83, "Ru 4d": 0.98, "Te 5s": 0.068, "Te 5p": 0.53}}, "ground_state": {"method": "r²SCAN", "program": "our DFT code", "energy_above_hull_meV_per_atom": 54, "magnetic_order": "none"}, "notes_on_the_results": {"notes": ["Within 1.5 eV of the Fermi level the density of states, per eV and atom and averaged over about 0.1 eV, is highest (1.03) at −1.30 eV. Within 1.5 eV of the Fermi level it is lowest (0.016) at −0.95 eV."]}, "run_times": {"this_property": ["Our DFT code, r²SCAN single point with density of states (12 atoms, 6×6×6 k-mesh, 10×10×10 k-mesh for the density of states): 1.9 min on 16 vCPUs (Intel Xeon)."]}}